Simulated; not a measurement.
{"formula": "K3SmEr2O6", "space_group": "C2/m", "property": "refractive index and optical absorption", "method": {"name": "r²SCAN by independent particles, moved to HSE06's gap, without excitons, local fields, phonons or spin–orbit coupling", "program": "our DFT code", "known_error": "We have no test with 4f electrons held in the core, and in our tests on 54 other crystals with direct gaps over 1.2 eV, it missed the refractive index measured below the gap by 3% on average."}, "notes": ["The 4f electrons of Sm and Er are held in the core, so every transition from or to them is missing, and the real crystal can absorb light below these onsets.", "Coordinates of k are in the reciprocal axes of the conventional cell.", "The remaining notes are on the crystal's structure and ground state.", "Sm and Er are calculated as trivalent, with their 4f electrons held in the core, so those moments and levels are left out. Their PAW files are pslibrary's, regenerated with an added f projector that was set by agreement with VASP.", "Sm's empty 4f level may really lie below the conduction band, and narrow the gap.", "The gap in r²SCAN is usually too narrow, unless a real 4f level lies inside it."], "values": {"refractive_index_at_long_wavelengths": 1.81, "electronic_permittivity": 3.26, "refractive_index_at_589_nm": 1.83, "refractive_index_at_589_nm_by_polarisation": {"perpendicular to the ab plane": 1.78, "along a": 1.86, "along b": 1.86}, "birefringence_at_long_wavelengths": 0.074, "birefringence_at_589_nm": 0.079, "abbe_number": 42, "onset_of_direct_absorption_at_1_per_μm_eV": 5.68, "onset_above_band_gap_eV": 0.21, "onset_of_direct_absorption_at_10_per_μm_eV": 5.82, "direct_absorption_at_589_nm_per_μm": 0, "efficiency_of_an_ideal_solar_cell_0.5_μm_thick_by_direct_absorption_percent": 0.0}, "structure": {"cell": {"a": 5.991, "b": 10.377, "c": 6.512, "beta": 107.86}, "sites": [["K", "2a", 0, 0, 0], ["K", "4g", 0, 0.3322, 0], ["Sm", "2d", 0, 0.5, 0.5], ["Er", "4h", 0, 0.1666, 0.5], ["O", "4i", 0.2189, 0, 0.6866], ["O", "8j", 0.2337, 0.3284, 0.6863]], "relaxed_in": "r²SCAN", "starting_structure": "a calculated one from the Alexandria database"}, "ground_state": {"method": "r²SCAN", "program": "our DFT code", "energy_above_hull_meV_per_atom": 5, "magnetic_order_without_4f_moments": "none"}, "notes_on_the_results": {"notes": ["Every transition is moved up by 1.05 eV, which makes the least direct gap 5.60 eV, as in HSE06. The band gap in HSE06 is 5.48 eV, and without phonons nothing is absorbed between the two.", "The transition across r²SCAN's least direct gap, at the zone-boundary point k = (0.5, 0.5, −0.5), is weak: its Kane energy 2|p|²/m is 0.04 eV, as a mean over polarisations. The first transition at that point whose mean Kane energy is 1 eV or more lies 0.13 eV higher.", "The polarisations' onsets lie close together: their spread, from where one reaches 1 per μm to where all do, is 0.01 eV.", "Up to 13 eV, the mean ε₂, smoothed by 0.1 eV, has peaks of 3.0 at 7.0 eV, 3.1 at 8.4 eV, 4.0 at 10.2 eV and 4.2 at 10.9 eV.", "The onsets share the error of HSE06's gap. In our tests on crystals other than halides to which it gave 4 to 6 eV, HSE06 missed 14 measured band gaps by 0.4 eV on average, nearly always too narrow, and 28 edges of absorption by as much, either way."]}, "run_times": {"this_property": ["Our DFT code, HSE06 single point with band energies (12 atoms, 30 k-points, bands at 6 k-points): 89 s on 16 vCPUs (Intel Xeon).", "Our DFT code, r²SCAN single point with independent-particle optics (12 atoms, 100 k-points, 103 bands, k·p interpolation between the k-points): 86 s on 4 vCPUs (Intel Xeon).", "Our DFT code, r²SCAN single point with independent-particle optics (12 atoms, 100 k-points, 1 k-point for the optics, 40 empty bands): 27 s on 4 vCPUs (Intel Xeon).", "Together these used 31 vCPU-minutes."]}}